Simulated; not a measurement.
{"formula": "Zn4Se3S", "space_group": "P-43m", "property": "point defect", "of": {"defect": "Ho on Zn's site"}, "method": {"name": "HSE06 supercell at one k-point, with the atoms relaxed from where r²SCAN left them after a search in PBEsol, and corrected for its size, with r²SCAN's changes of energy in a larger supercell of 96 atoms, with the 4f electrons of Ho held in the core, as many as Ho³⁺ has", "program": "VASP 6.6.1, with our DFT code for the band gap and the permittivities, and pydefect 0.10.1 for the correction", "known_error": "This sort of defect wasn't checked systematically, but donors' levels deeper than 0.1 eV were 0.3 eV from measured ones on average, and anion vacancies' 0.5 eV; any level at which the 4f shell of Ho gains or loses an electron is missing, and so is any charge that needs one; those tests had no larger supercell and no relaxation in the hybrid."}, "notes": ["The 4f electrons of Ho are held in the core, so any band edge, level or trapping that they would bring is left out.", "A DX centre isn't ruled out, since the search has missed that deep state of charge −1 in other such donors. Only the nearest neighbours are listed, so longer bonds may be left out.", "The remaining notes are on the crystal's structure and ground state.", "The gap in r²SCAN is typically 20 to 30% too narrow, by our tests."], "caution": "Some of these results are doubtful; see the notes after them.", "values": {"host_band_gap_eV": 2.58, "stable_charges": [1, 0], "transition_levels": [{"charges": "+1/0", "above_valence_band_eV": 2.56, "below_conduction_band_eV": 0.02, "kind": "shallow donor"}]}, "structure": {"cell": {"a": 5.597}, "sites": [["Zn", "4e", 0.2436, 0.2436, 0.2436], ["Se", "3c", 0, 0.5, 0.5], ["S", "1a", 0, 0, 0]], "relaxed_in": "r²SCAN", "starting_structure": "an ordered model of a disordered alloy, made by putting other elements into a structure from the Materials Project or the Crystallography Open Database and relaxing it with the learned potential PET-OMat"}, "ground_state": {"method": "r²SCAN", "program": "our DFT code", "energy_above_hull_meV_per_atom": 7, "magnetic_order": "none"}, "notes_on_the_results": {"notes": ["Charges from +1 to −3 were calculated, in a supercell of 48 atoms whose images lie 9.7 Å apart. There, at one mean-value k-point, away from Γ, VASP relaxed 19 defect structures with PBEsol, and then, with r²SCAN, the best at each charge that the defect held. A relaxation stops, often at its first step in the second functional, once it is predicted to gain under 4 meV more in the first or 8 meV in the second, and that gain is counted. One that runs out of steps may have up to 50 meV left. The size correction (after Kumagai and Oba) uses a static permittivity of 9.3.", "VASP then relaxed the perfect cell and five of the defect's structures in HSE06, on the same lattice. The perfect cell's atoms hardly moved. The valence-band top is the perfect cell's highest level, moved by r²SCAN's step from its k-point to the true top, and the gap of 2.6 eV is HSE06's by our DFT code.", "With r²SCAN, VASP also relaxed the states that are stable or nearly so in a larger supercell, of 96 atoms whose images lie 13.7 Å apart, and corrected them likewise. That changed their energies by −0.02 eV at +1. HSE06 wasn't run in that cell, and its energies at those charges are given the same changes.", "As the Fermi level rises through the gap, the defect's charge goes from +1 to 0. (+1/0) is shallow: no deeper state of its electron was found, and a hydrogen-like model with a calculated band mass of 0.15 free-electron masses binds it by roughly 0.024 eV. No negative state was found to be stable in the gap (though the crossing (+1/−1) lies only 0.32 eV inside the conduction band).", "Counting from the valence-band top, the study from r²SCAN's energies, in the same gap, has (+1/0) shallow, about 0.024 eV from the conduction-band bottom by a hydrogen-like model.", "At a charge of +1, it has 1 S at 2.56 Å and 3 Se at 2.65 Å, where Zn had 1 S at 2.36 Å and 3 Se at 2.45 Å.", "At a charge of −1 it can rearrange, but the best such structure that was found misses being stable by 0.67 eV where it comes nearest: it has 1 S at 2.57 Å, 3 Se at 2.70 to 2.78 Å and 2 Zn at 2.92 to 3.09 Å, where Zn had 1 S at 2.36 Å and 3 Se at 2.45 Å, and lies 0.3 Å off the site, and one Zn atom has moved 1.1 Å towards the defect's site.", "The defect's own relaxation in HSE06 gained 0.00 eV at +1, 0.02 eV at 0, 0.02 eV at −1, 0.13 eV at −2 and 0.03 eV at −3.", "A shallow level's depth isn't the hybrid's own, since the model takes its mass and permittivity from the study in r²SCAN. HSE06 often makes so wide a gap too narrow, by a few tenths of an eV or, in the widest, by over 2 eV, so levels may lie further from one edge or both than is given, and one just inside the true gap may be missed."]}, "run_times": {"this_property": ["Our DFT code, r²SCAN single point (8 atoms, 54 k-points): 5 s on 4 vCPUs (AMD EPYC).", "Our DFT code, HSE06 single point (8 atoms, 54 k-points): 9 s on 16 vCPUs (AMD EPYC).", "Our DFT code, r²SCAN single point with band energies (8 atoms, 108 k-points, bands at 4 k-points): 7 s on 4 vCPUs (AMD EPYC).", "Our DFT code, r²SCAN DFPT Γ-point phonons, permittivity and Born charges with their ground state (8 atoms, 5×5×5 k-mesh, 5×5×5 k-mesh for the density and further k-points of its own for the field's response): 20 s on 16 vCPUs (AMD EPYC).", "pydefect, finite-size charge corrections, 33 runs: 2 to 4 s each on 4 vCPUs (AMD EPYC), summing to 79 s.", "Its runs, timed or not, include those on the perfect crystal, and the semilocal search for the defect's structures."]}}